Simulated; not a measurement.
{"subject": "Diffusion of one Au adatom on monolayer WSe₂", "series": ["Adatoms on monolayer WSe₂, in which the adatom changes", "Au adatoms on free-standing monolayers, in which the monolayer changes"], "substrate": "The cell has W₁₆Se₃₂ and one adatom, in 13.20 × 13.20 Å at 60°, and is 18.8 Å high. The sheet is free-standing, with no atom held, and its unstrained r²SCAN+rVV10 lattice constant is 3.299 Å. The clean slab was relaxed in each semilocal method, also from one random shake, which found nothing lower by over 0.02 eV.", "method": {"r²SCAN+rVV10": "Plane-wave PAW in the DFT code, with a cutoff of 450 eV (the middle of a smooth one), 2 × 2 k-points centred on Γ, Gaussian smearing of 0.01 eV extrapolated to zero, and a dipole correction. Spin is collinear, with a free moment. Each site and saddle is converged to 0.03 eV/Å on DFT's own forces, and each saddle's DFT curvature along its path is negative or nearly zero, unless a doubt says otherwise. Forces had an SCF tolerance of 1e-6 eV an atom, which is looser than the default. Each energy had the default, and the program's search for lower electronic states.", "rev-vdW-DF2": "Converged in the same way at its own lattice constant (+0.2%), with a cutoff of 420 eV. r²SCAN+rVV10's points didn't give its barriers, so it had a search of its own, from those paths.", "PBEsol": "Converged in the same way at its own lattice constant (-0.9%), with a cutoff of 420 eV. r²SCAN+rVV10's points didn't give its barriers, so it had a search of its own, from those paths.", "HSE06+D3(BJ)": "Single points on r²SCAN+rVV10's structures, at 420 eV, with the search for lower electronic states. D3 has its published weights, under which its coefficients can jump along a path, so the barriers are HSE06's without it. Only each route's highest saddle was repeated.", "search": "The learned potential PET-MAD-S v1.6.0, corrected to this case's 17 r²SCAN+rVV10 points, proposed the structures. From 6 unlike places it found 1 site and traced 2 paths between sites. Exchange with the surface's atoms isn't covered. Every energy here is DFT's, but which sites a saddle joins, and the stability of each point in other directions, rest on that corrected potential.", "left_out": "The energies have no zero-point or thermal part, and no spin–orbit coupling. The cell is neutral, and the surface has no defects but those named."}, "known_errors": ["Against 87 measured barriers on flat faces, mostly of metals, r²SCAN+rVV10's median error is 26% (0.08 eV), more often too high than too low, which misses our mark of 20%. Between cases that share an adatom or a substrate and differ by over 0.1 eV, it has the right order in 169 of 186 pairs, with a mean error of 47% of the mean difference. The measurements have errors too, and those of different laboratories sometimes differ severalfold. Only 9 of them aren't on metals (Ge(001), Si(001), TiO2(110), graphene), and there the median error is 31% (0.09 eV), or 26% in PBEsol.", "Against 26 measured adsorption energies of metal atoms, nearly all on metals, r²SCAN+rVV10's median error is 26% (0.53 eV; always guessing the measured median gives 15%), and it binds too strongly in 21. That misses our mark of 10%.", "A harder search from other starts, begun on another potential, was made for 10 random cases of this sort. It changed 1 of 8 barriers by over 0.03 eV (+0.03 eV), and 1 more had a value in only one of the searches. Rearranged structures are only met by chance, and it met one over 0.1 eV below the usual search's lowest in none of those cases. In one its lowest site was 0.4 eV (15%) higher.", "In 5 random cases on sheets, a wider cell changed barriers by a mean of 0.01 eV (2% of their mean size) and at most 0.02 eV, and adsorption energies by a mean of 0.03 eV (1% of their mean size) and at most 0.08 eV. In 1 case the larger cell gave no barrier."], "meanings": "An adsorption energy is from the clean slab and the free atom, and is negative where the atom binds. A barrier for hopping is the highest saddle on the lowest route that was found from the adatom's lowest site to a copy of it, less that site's energy. A structure counts as rearranged, and not as a site, if an atom of the slab has left its place, or if the adatom lies over 2 Å below where it would touch the slab from above (by covalent radii).", "energies_eV": {"barrier for hopping, in the easiest direction": {"r²SCAN+rVV10": 0.014, "rev-vdW-DF2": 0.048, "PBEsol": 0.102, "HSE06": 0.007}, "adsorption energy": {"r²SCAN+rVV10": -0.951, "rev-vdW-DF2": -0.866, "PBEsol": -1.014, "HSE06+D3(BJ)": -0.938}}, "agreement_between_methods": ["The barrier for hopping spans 0.095 eV among these 4 methods, or 222% of their mean size.", "The adsorption energy spans 0.148 eV among these 4 methods, or 16% of their mean size.", "They agree on the sign of each energy that more than one of them gives."], "rates_per_second": {"about": "At 25, 100, 250 and 400 °C, for crossing one copy of that saddle from the site that its barrier counts from, by transition-state theory with no tunnelling or recrossing. The prefactors haven't been checked against measurements, and an error of 0.1 eV in a barrier changes a rate 49-fold at 25 °C and 5.6-fold at 400 °C.", "hopping, in the easiest direction": {"prefactor": "6.2e12, 7.8e12, 1.1e13, 1.4e13 (assumed to be kT/h, so these rates may be tenfold off or more)", "note": "The barrier is under 3 kT from 25 °C in r²SCAN+rVV10, rev-vdW-DF2 and HSE06, and from 250 °C in PBEsol. The motion is then no longer by separate hops, and the rate is only a scale.", "r²SCAN+rVV10": "3.6e12, 5.0e12, 8.0e12, 1.1e13", "rev-vdW-DF2": "9.6e11, 1.7e12, 3.8e12, 6.1e12", "PBEsol": "1.2e11, 3.3e11, 1.1e12, 2.4e12", "HSE06": "4.7e12, 6.3e12, 9.3e12, 1.2e13", "fastest_over_slowest": "40, 19, 8.2, 5.1"}}, "routes_in_r²SCAN+rVV10": {"barrier for hopping, in the easiest direction": "Routes of this height span the whole plane. On the corrected potential one of them has 2 moves, of 1.3 and 2.0 Å, and advances by (-1.6, -2.9) Å."}, "sites_and_saddles_in_r²SCAN+rVV10": {"lowest site": {"place": "0.8 Å from a hexagon's centre", "nearest_neighbours_A": "1 Se at 2.53", "height_over_the_clean_slab's_outermost_atom_A": 2.24, "most_displaced_atom_of_the_slab": "Se, by 0.03 Å", "adatom's_Bader_charge_e": -0.13, "adatom's_Hirshfeld_moment_muB": 0.62, "cell's_moment_muB": 1.0, "highest_filled_and_lowest_empty_level_at_the_sampled_k_points_from_the_vacuum_eV": {"r²SCAN+rVV10": [-5.14, -4.43], "HSE06+D3(BJ)": [-5.08, -4.08]}, "atoms_around_the_adatom_A": "Au 0.00 0.00 0.00; Se -0.95 -0.57 -2.27; Se 0.68 2.29 -2.24; Se 2.34 -0.58 -2.24; Se -2.61 2.28 -2.24; Se 0.69 -3.43 -2.24"}, "saddle of the hop": {"energy_over_the_lowest_site_eV": 0.014, "place": "0.4 Å from a bond's middle", "nearest_neighbours_A": "1 Se at 2.47", "height_over_the_clean_slab's_outermost_atom_A": 2.37, "most_displaced_atom_of_the_slab": "Se, by 0.04 Å", "adatom's_Bader_charge_e": -0.16, "adatom's_Hirshfeld_moment_muB": 0.66, "cell's_moment_muB": 1.0, "highest_filled_and_lowest_empty_level_at_the_sampled_k_points_from_the_vacuum_eV": {"r²SCAN+rVV10": [-5.14, -4.33], "HSE06+D3(BJ)": [-5.07, -3.98]}, "adatom's_rough_share_of_the_motion_along_the_path": 0.98, "atoms_around_the_adatom_A": "Au 0.00 0.00 0.00; Se 0.01 -0.52 -2.42; Se -1.64 2.34 -2.37; Se 1.65 2.34 -2.37; Se -3.29 -0.52 -2.37; Se 3.31 -0.52 -2.37"}}, "in_the_other_searches": {"rev-vdW-DF2": {"lowest site": {"place": "a hexagon's centre", "nearest_neighbours_A": "1 Se at 2.85, 1 Se at 2.89, 1 Se at 2.90", "size_of_the_adatom's_moment_muB": 0.51}, "saddle of the easiest hop": {"place": "0.4 Å from a bond's middle", "nearest_neighbours_A": "1 Se at 2.53", "size_of_the_adatom's_moment_muB": 0.6}}, "PBEsol": {"lowest site": {"place": "a hexagon's centre", "nearest_neighbours_A": "2 Se at 2.78, 1 Se at 2.79", "size_of_the_adatom's_moment_muB": 0.49}, "saddle of the easiest hop": {"place": "0.2 Å from a bond's middle", "nearest_neighbours_A": "1 Se at 2.51", "size_of_the_adatom's_moment_muB": 0.57}}}, "clean_surface": {"band_edges_on_a_Γ_centred_3x3_mesh_from_the_vacuum_eV": {"r²SCAN+rVV10": [-5.35, -3.64], "HSE06+D3(BJ)": [-5.48, -3.44]}, "the_same_at_the_k_points_of_the_adatom's_runs,_which_can_miss_the_edges": {"r²SCAN+rVV10": [-5.51, -3.41], "HSE06+D3(BJ)": [-5.66, -3.18]}}, "free_atom": {"moment_muB": {"r²SCAN+rVV10": 1.0, "rev-vdW-DF2": 1.0, "PBEsol": 1.0, "HSE06+D3(BJ)": 1.0}}, "run_times": ["r²SCAN+rVV10 scan of a sheet's lattice constant in the DFT code (3 atoms): 15 s on 8 vCPUs (AMD EPYC).", "r²SCAN+rVV10 relaxation of a clean slab (48 atoms): 190 s on 16 vCPUs (AMD EPYC).", "search for sites and paths on the learned potential PET-MAD-S v1.6.0 (49 atoms): 49 s on 8 vCPUs (AMD EPYC).", "r²SCAN+rVV10 single points that steer the search in the DFT code, 5 runs (49 atoms): 36 to 156 s each on 16 vCPUs (AMD EPYC, AMD EPYC 9755, Intel Xeon, Intel Xeon 6975P-C).", "search for sites and paths on the learned potential PET-MAD-S v1.6.0, corrected to the DFT points so far, 8 runs (49 atoms): 77 to 159 s each on 8 vCPUs (AMD EPYC, Intel Xeon).", "r²SCAN+rVV10 points that settle a minimum, and its search for lower states, in the DFT code (49 atoms): 386 s on 16 vCPUs (Intel Xeon Platinum 8175M).", "r²SCAN+rVV10 points that settle a saddle, and its search for lower states, in the DFT code, 2 runs (49 atoms): 431 to 660 s each on 16 vCPUs (Intel Xeon).", "r²SCAN+rVV10 single point of a clean slab, with the search for lower states, in the DFT code (48 atoms): 168 s on 16 vCPUs (AMD EPYC).", "r²SCAN+rVV10 states of a free atom in the DFT code (1 atoms): 21 s on 8 vCPUs (AMD EPYC).", "r²SCAN+rVV10 single point of a clean slab, for its band edges, in the DFT code (48 atoms): 8 s on one H200.", "r²SCAN+rVV10 single points for the adatom's vibrations in the DFT code, 2 runs (49 atoms): 288 to 332 s each on 16 vCPUs (Intel Xeon, Intel Xeon 6975P-C).", "rev-vdW-DF2 scan of a sheet's lattice constant in the DFT code (3 atoms): 22 s on 8 vCPUs (AMD EPYC).", "rev-vdW-DF2 relaxation of a clean slab, 2 runs (48 atoms): 28 to 226 s each on 16 vCPUs (Intel Xeon).", "rev-vdW-DF2 single point of a clean slab, with the search for lower states, in the DFT code (48 atoms): 161 s on 16 vCPUs (Intel Xeon).", "rev-vdW-DF2 states of a free atom in the DFT code (1 atoms): 17 s on 8 vCPUs (AMD EPYC).", "rev-vdW-DF2 points that settle a minimum, and its search for lower states, in the DFT code, 2 runs (49 atoms): 240 to 473 s each on 16 vCPUs (AMD EPYC, Intel Xeon).", "rev-vdW-DF2 points that settle a saddle, and its search for lower states, in the DFT code, 2 runs (49 atoms): 196 to 251 s each on 16 vCPUs (AMD EPYC, Intel Xeon 6975P-C).", "rev-vdW-DF2 single points that steer the search in the DFT code, 2 runs (49 atoms): 35 to 73 s each on 16 vCPUs (Intel Xeon, Intel Xeon 6975P-C).", "PBEsol scan of a sheet's lattice constant in the DFT code (3 atoms): 18 s on 8 vCPUs (AMD EPYC).", "PBEsol relaxation of a clean slab, 2 runs (48 atoms): 20 to 72 s each on 16 vCPUs (AMD EPYC, Intel Xeon).", "PBEsol single point of a clean slab, with the search for lower states, in the DFT code (48 atoms): 121 s on 16 vCPUs (Intel Xeon).", "PBEsol states of a free atom in the DFT code (1 atoms): 10 s on 8 vCPUs (AMD EPYC).", "PBEsol points that settle a minimum, and its search for lower states, in the DFT code (49 atoms): 357 s on 16 vCPUs (AMD EPYC 9755).", "PBEsol points that settle a saddle, and its search for lower states, in the DFT code, 2 runs (49 atoms): 116 to 798 s each on 16 vCPUs (Intel Xeon, Intel Xeon 6975P-C).", "PBEsol single points that steer the search in the DFT code (49 atoms): 38 s on 16 vCPUs (Intel Xeon).", "HSE06+D3(BJ) single point of a clean slab, with the search for lower states, in the DFT code (48 atoms): 1,375 s on 32 vCPUs (AMD EPYC 9755).", "HSE06+D3(BJ) states of a free atom in the DFT code (1 atoms): 19 s on 8 vCPUs (AMD EPYC).", "HSE06+D3(BJ) single point of a clean slab, for its band edges, in the DFT code (48 atoms): 103 s on 32 vCPUs (AMD EPYC 9755).", "HSE06+D3(BJ) single points, with the search for lower states, in the DFT code (49 atoms): 54 s on one H100."]}